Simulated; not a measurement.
{"formula": "Pd6Zn2Si", "space_group": "P-62m", "property": "relaxed structure and formation energy", "method": {"name": "r²SCAN", "program": "dft", "known_error": "On alloys and other crystals with few anions or none in our tests, it missed measured formation enthalpies by 0.05 eV per atom and volumes by 1.5% on average. Its competing phases and elements may have used any of our builds. Put on one zero, their energies agreed within 0.13 meV per atom in nine of ten, but about one magnetic run in fifty ended in another state."}, "notes": ["A learned potential took the relaxation's first steps, and DFT finished it. No distortion of lower symmetry was looked for, except any that an order of spins or orbitals brings, so the crystal may be unstable against one.", "The hull is built from a list of measured and predicted phases of these elements, in the same method. Most of those were relaxed by a learned potential and then loosely by DFT, which in a few left the potential's cell as it was.", "In our tests the cohesive energies of 22 transition metals missed by 0.4 eV per atom on average, and a compound carries its elements' errors in proportion.", "The states at the Fermi level are averaged over about 0.1 eV.", "A label such as Pd1 counts that element's sites, in the structure's order.", "The formation energy is relative to fcc Pd (ferromagnetic in r²SCAN, unlike the real metal; the moments lower that metal by about 10 meV per Pd atom), hcp Zn and diamond Si.", "Our list of phases has no other structure of this formula, so none was compared."], "structure": {"cell": {"a": 7.084, "c": 2.96}, "sites": [["Pd", "3f", 0.2638, 0, 0], ["Pd", "3g", 0.6123, 0, 0.5], ["Zn", "2c", "1/3", "2/3", 0], ["Si", "1b", 0, 0, 0.5]], "relaxed_in": "r²SCAN", "before_relaxation": {"source": "a calculated one from the Alexandria database", "space_group": "P-62m", "cell": {"a": 7.177, "c": 2.974}, "sites": [["Pd", "3f", 0.2641, 0, 0], ["Pd", "3g", 0.6133, 0, 0.5], ["Zn", "2c", "1/3", "2/3", 0], ["Si", "1b", 0, 0, 0.5]]}}, "values": {"formation_energy_eV_per_atom": -0.523, "energy_above_hull_meV_per_atom": 41, "cohesive_energy_eV_per_atom": 4.1, "band_gap_eV": 0.0, "states_at_fermi_level_per_eV_per_atom": 0.36, "unenhanced_sommerfeld_coefficient_mJ_per_K2_per_mol_of_atoms": 0.84, "density_g_per_cm3": 10.29, "volume_Å3_per_atom": 14.29, "magnetic_order": "none", "dimensions_of_bonding": 3, "is_polar": false, "nearest_neighbours_Å": {"Pd–Si": 2.38, "Pd–Zn": 2.64}, "neighbours": {"Pd1": "2 Si at 2.38 Å (77° apart), 2 Zn at 2.64 Å and 8 Pd (4 at 2.85, 2 at 2.88 and 2 at 2.96 Å)", "Pd2": "4 Zn at 2.65 Å, 1 Si at 2.75 Å and 8 Pd (4 at 2.85, 2 at 2.88 and 2 at 2.96 Å)", "Zn": "9 Pd (3 at 2.64 and 6 at 2.65 Å) and 2 Zn at 2.96 Å", "Si": "9 Pd (6 at 2.38 and 3 at 2.75 Å)"}, "shortest_distances_of_other_pairs_Å": {"Si–Si": 2.96}, "lowest_mixture_of_other_formulas": [{"formula": "Pd3Si", "space_group": "Pnma", "share_of_atoms": 0.444, "formation_energy_eV_per_atom": -0.608, "structure_is_from": "the Materials Project"}, {"formula": "Pd5Zn3", "space_group": "Pbam", "share_of_atoms": 0.444, "formation_energy_eV_per_atom": -0.512, "structure_is_by_analogy": true}, {"formula": "PdZn", "space_group": "P4/mmm", "share_of_atoms": 0.111, "formation_energy_eV_per_atom": -0.596, "structure_is_from": "the Materials Project"}], "energy_above_that_mixture_meV_per_atom": 41}, "notes_on_the_results": {"notes": ["No lower state came from starting with parallel spins."]}, "run_times": {"relaxation_and_ground_state": ["The learned potential PET-MAD, first guess at the structure, which DFT may not use (9 atoms): 12 s on 4 vCPUs (AMD EPYC).", "r²SCAN single point, 5 runs (9 atoms): from 11 s (300 k-points, light settings) to 23 s (833 k-points) on 4 vCPUs (AMD EPYC), summing to 79 s.", "r²SCAN relaxation (9 atoms, 351 k-points, 5 steps): 24 s on 4 vCPUs (AMD EPYC).", "r²SCAN single point with band energies (9 atoms, 468 k-points, bands at 176 k-points): 14 s on 16 vCPUs (AMD EPYC).", "Together these used 11 vCPU-minutes."]}}